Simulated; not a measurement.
{"series": "O going under θ-CuAl₂(001)", "what_changes": "the coverage", "about": "These values are gathered from the members' own records, and the series may have further members that aren't given here. A pair of members is compared in the methods that have both. The methods disagree on it if two put it in opposite orders, each by more than any stated margin, and it's otherwise too close to tell if one is within that margin. Signs are counted likewise. A percentage is null where the mean size is within the margin. Agreement between methods doesn't show that they're right.", "quantities": [{"quantity": "the shallow state's energy over that on the face, in eV", "methods_and_checks": ["Plane-wave PAW DFT in VASP 6.6.1, with its usual datasets at 450 eV. rev-vdW-DF2 made the structures, from the proposals of the learned potential PET-MAD. RPBE, BEEF-vdW and r²SCAN+rVV10 are single points on those, with all lengths scaled to each one's own lattice. The face is an ideal one, in a small cell with no other defect, and energies are electronic unless they say otherwise. The shallow zone is the first 2 to 3 Å under the face, and the deep one the next as many. The values are for one atom going under, while any others stay on the face. Our check against measurements, mostly quoted ones, had only lone atoms in pure metals, with no halogen and only two on a lattice site. It added the interstitials' zero-point energies. For the deepest H's energy against the enthalpy of solution in the bulk, in 14 cases (H), rev-vdW-DF2 was off by a mean 0.11 eV (24% of their mean size), and by 21% in the changes between them, which met our mark. The first figure is 42% in RPBE, 52% in BEEF-vdW and 23% in r²SCAN+rVV10. For the face's state against the deepest, beside the enthalpy of segregation, in 15 cases (C, S, Si and H), rev-vdW-DF2 was off by a mean 0.29 eV (23% of their mean size), and by 56% in the changes between them, which missed our mark. The first figure is 25% in RPBE, 25% in BEEF-vdW and 30% in r²SCAN+rVV10. Those on a lattice site were off by 0.70 eV (50%) and 0.75 eV (79%), against measurements that we had marked beforehand as weak. For the barriers against measured ones, most of which are of diffusion in the bulk and were set beside the inner hop's, in 15 cases (C, H, N and O), rev-vdW-DF2 was off by a mean 0.24 eV (18% of their mean size), and by 34% in the changes between them, which missed our mark. The first figure is 17% in RPBE, 19% in BEEF-vdW and 19% in r²SCAN+rVV10."], "members": [{"member": "1.4 on each nm²", "rev-vdW-DF2": 0.71, "RPBE": 0.94, "BEEF-vdW": 0.88, "r²SCAN+rVV10": 0.91}, {"member": "5.5 on each nm²", "rev-vdW-DF2": 0.81, "RPBE": 1.02, "BEEF-vdW": 0.96, "r²SCAN+rVV10": 1.01}, {"member": "9.6 on each nm²", "note": "The layer has rebuilt the face, with one of the film's atoms 1.5 Å off its clean site. The film's sites are counted from that form, and other such forms may be lower. The shallow state has one of the film's atoms 1.3 Å off its site, so its energy includes that rearrangement. The deep state has a whole plane of the film shifted sideways by 0.4 Å, so its energy may depend on the slab's size. The top before the shallow state has a whole plane of the film shifted sideways by 0.4 Å, so its energy may depend on the slab's size. The top before the deep state has a whole plane of the film shifted sideways by 0.6 Å, so its energy may depend on the slab's size. The top before the deep state has a minimum on its inner side that lies 0.20 eV under that side's state, so the barrier from there is that much higher.", "rev-vdW-DF2": -0.02, "RPBE": -0.19, "BEEF-vdW": -0.17, "r²SCAN+rVV10": -0.16}], "agreement": {"margin": 0.05, "all methods": {"on_each_member's_sign": {"agree": 2, "disagree": 0, "too_close_to_tell": 1}, "on_each_pair's_order": {"agree": 3, "disagree": 0}}, "RPBE against rev-vdW-DF2": {"on_each_member's_sign": {"agree": 2, "disagree": 0, "too_close_to_tell": 1}, "on_each_pair's_order": {"agree": 3, "disagree": 0}, "mean_difference": 0.09, "mean_absolute_difference_as_percent_of_the_mean_size": 39.6, "mean_absolute_difference_in_changes_between_members_as_percent_of_their_mean_size": 48.2}, "BEEF-vdW against rev-vdW-DF2": {"on_each_member's_sign": {"agree": 2, "disagree": 0, "too_close_to_tell": 1}, "on_each_pair's_order": {"agree": 3, "disagree": 0}, "mean_difference": 0.0567, "mean_absolute_difference_as_percent_of_the_mean_size": 30.5, "mean_absolute_difference_in_changes_between_members_as_percent_of_their_mean_size": 38.6}, "r²SCAN+rVV10 against rev-vdW-DF2": {"on_each_member's_sign": {"agree": 2, "disagree": 0, "too_close_to_tell": 1}, "on_each_pair's_order": {"agree": 3, "disagree": 0}, "mean_difference": 0.0867, "mean_absolute_difference_as_percent_of_the_mean_size": 35.1, "mean_absolute_difference_in_changes_between_members_as_percent_of_their_mean_size": 41.0}}}, {"quantity": "the deep state's energy over that on the face, in eV", "methods_and_checks": ["Plane-wave PAW DFT in VASP 6.6.1, with its usual datasets at 450 eV. rev-vdW-DF2 made the structures, from the proposals of the learned potential PET-MAD. RPBE, BEEF-vdW and r²SCAN+rVV10 are single points on those, with all lengths scaled to each one's own lattice. The face is an ideal one, in a small cell with no other defect, and energies are electronic unless they say otherwise. The shallow zone is the first 2 to 3 Å under the face, and the deep one the next as many. The values are for one atom going under, while any others stay on the face. Our check against measurements, mostly quoted ones, had only lone atoms in pure metals, with no halogen and only two on a lattice site. It added the interstitials' zero-point energies. For the deepest H's energy against the enthalpy of solution in the bulk, in 14 cases (H), rev-vdW-DF2 was off by a mean 0.11 eV (24% of their mean size), and by 21% in the changes between them, which met our mark. The first figure is 42% in RPBE, 52% in BEEF-vdW and 23% in r²SCAN+rVV10. For the face's state against the deepest, beside the enthalpy of segregation, in 15 cases (C, S, Si and H), rev-vdW-DF2 was off by a mean 0.29 eV (23% of their mean size), and by 56% in the changes between them, which missed our mark. The first figure is 25% in RPBE, 25% in BEEF-vdW and 30% in r²SCAN+rVV10. Those on a lattice site were off by 0.70 eV (50%) and 0.75 eV (79%), against measurements that we had marked beforehand as weak. For the barriers against measured ones, most of which are of diffusion in the bulk and were set beside the inner hop's, in 15 cases (C, H, N and O), rev-vdW-DF2 was off by a mean 0.24 eV (18% of their mean size), and by 34% in the changes between them, which missed our mark. The first figure is 17% in RPBE, 19% in BEEF-vdW and 19% in r²SCAN+rVV10."], "members": [{"member": "1.4 on each nm²", "rev-vdW-DF2": 0.69, "RPBE": 0.9, "BEEF-vdW": 0.83, "r²SCAN+rVV10": 0.83}, {"member": "5.5 on each nm²", "rev-vdW-DF2": 1.01, "RPBE": 1.2, "BEEF-vdW": 1.15, "r²SCAN+rVV10": 1.17}, {"member": "9.6 on each nm²", "note": "The layer has rebuilt the face, with one of the film's atoms 1.5 Å off its clean site. The film's sites are counted from that form, and other such forms may be lower. The shallow state has one of the film's atoms 1.3 Å off its site, so its energy includes that rearrangement. The deep state has a whole plane of the film shifted sideways by 0.4 Å, so its energy may depend on the slab's size. The top before the shallow state has a whole plane of the film shifted sideways by 0.4 Å, so its energy may depend on the slab's size. The top before the deep state has a whole plane of the film shifted sideways by 0.6 Å, so its energy may depend on the slab's size. The top before the deep state has a minimum on its inner side that lies 0.20 eV under that side's state, so the barrier from there is that much higher.", "rev-vdW-DF2": 0.4, "RPBE": 0.38, "BEEF-vdW": 0.5, "r²SCAN+rVV10": 0.39}], "agreement": {"margin": 0.05, "all methods": {"on_each_member's_sign": {"agree": 3, "disagree": 0}, "on_each_pair's_order": {"agree": 3, "disagree": 0}}, "RPBE against rev-vdW-DF2": {"on_each_member's_sign": {"agree": 3, "disagree": 0}, "on_each_pair's_order": {"agree": 3, "disagree": 0}, "mean_difference": 0.127, "mean_absolute_difference_as_percent_of_the_mean_size": 20.0, "mean_absolute_difference_in_changes_between_members_as_percent_of_their_mean_size": 37.7}, "BEEF-vdW against rev-vdW-DF2": {"on_each_member's_sign": {"agree": 3, "disagree": 0}, "on_each_pair's_order": {"agree": 3, "disagree": 0}, "mean_difference": 0.127, "mean_absolute_difference_as_percent_of_the_mean_size": 18.1, "mean_absolute_difference_in_changes_between_members_as_percent_of_their_mean_size": 6.6}, "r²SCAN+rVV10 against rev-vdW-DF2": {"on_each_member's_sign": {"agree": 3, "disagree": 0}, "on_each_pair's_order": {"agree": 3, "disagree": 0}, "mean_difference": 0.0967, "mean_absolute_difference_as_percent_of_the_mean_size": 14.8, "mean_absolute_difference_in_changes_between_members_as_percent_of_their_mean_size": 27.9}}}, {"quantity": "the barrier from the face to the shallow state, in eV", "methods_and_checks": ["Plane-wave PAW DFT in VASP 6.6.1, with its usual datasets at 450 eV. rev-vdW-DF2 made the structures, from the proposals of the learned potential PET-MAD. RPBE, BEEF-vdW and r²SCAN+rVV10 are single points on those, with all lengths scaled to each one's own lattice. The face is an ideal one, in a small cell with no other defect, and energies are electronic unless they say otherwise. The shallow zone is the first 2 to 3 Å under the face, and the deep one the next as many. The values are for one atom going under, while any others stay on the face. Our check against measurements, mostly quoted ones, had only lone atoms in pure metals, with no halogen and only two on a lattice site. It added the interstitials' zero-point energies. For the deepest H's energy against the enthalpy of solution in the bulk, in 14 cases (H), rev-vdW-DF2 was off by a mean 0.11 eV (24% of their mean size), and by 21% in the changes between them, which met our mark. The first figure is 42% in RPBE, 52% in BEEF-vdW and 23% in r²SCAN+rVV10. For the face's state against the deepest, beside the enthalpy of segregation, in 15 cases (C, S, Si and H), rev-vdW-DF2 was off by a mean 0.29 eV (23% of their mean size), and by 56% in the changes between them, which missed our mark. The first figure is 25% in RPBE, 25% in BEEF-vdW and 30% in r²SCAN+rVV10. Those on a lattice site were off by 0.70 eV (50%) and 0.75 eV (79%), against measurements that we had marked beforehand as weak. For the barriers against measured ones, most of which are of diffusion in the bulk and were set beside the inner hop's, in 15 cases (C, H, N and O), rev-vdW-DF2 was off by a mean 0.24 eV (18% of their mean size), and by 34% in the changes between them, which missed our mark. The first figure is 17% in RPBE, 19% in BEEF-vdW and 19% in r²SCAN+rVV10."], "members": [{"member": "1.4 on each nm²", "rev-vdW-DF2": 1.72, "RPBE": 1.85, "BEEF-vdW": 1.75, "r²SCAN+rVV10": 2.02}, {"member": "5.5 on each nm²", "rev-vdW-DF2": 1.74, "RPBE": 1.87, "BEEF-vdW": 1.79, "r²SCAN+rVV10": 2.05}, {"member": "9.6 on each nm²", "note": "The layer has rebuilt the face, with one of the film's atoms 1.5 Å off its clean site. The film's sites are counted from that form, and other such forms may be lower. The shallow state has one of the film's atoms 1.3 Å off its site, so its energy includes that rearrangement. The deep state has a whole plane of the film shifted sideways by 0.4 Å, so its energy may depend on the slab's size. The top before the shallow state has a whole plane of the film shifted sideways by 0.4 Å, so its energy may depend on the slab's size. The top before the deep state has a whole plane of the film shifted sideways by 0.6 Å, so its energy may depend on the slab's size. The top before the deep state has a minimum on its inner side that lies 0.20 eV under that side's state, so the barrier from there is that much higher.", "rev-vdW-DF2": 0.81, "RPBE": 0.55, "BEEF-vdW": 0.69, "r²SCAN+rVV10": 0.73}], "agreement": {"margin": 0.05, "all methods": {"on_each_member's_sign": {"agree": 3, "disagree": 0}, "on_each_pair's_order": {"agree": 2, "disagree": 0, "too_close_to_tell": 1}}, "RPBE against rev-vdW-DF2": {"on_each_member's_sign": {"agree": 3, "disagree": 0}, "on_each_pair's_order": {"agree": 2, "disagree": 0, "too_close_to_tell": 1}, "mean_difference": 0.0, "mean_absolute_difference_as_percent_of_the_mean_size": 12.2, "mean_absolute_difference_in_changes_between_members_as_percent_of_their_mean_size": 41.9}, "BEEF-vdW against rev-vdW-DF2": {"on_each_member's_sign": {"agree": 3, "disagree": 0}, "on_each_pair's_order": {"agree": 2, "disagree": 0, "too_close_to_tell": 1}, "mean_difference": -0.0133, "mean_absolute_difference_as_percent_of_the_mean_size": 4.7, "mean_absolute_difference_in_changes_between_members_as_percent_of_their_mean_size": 18.3}, "r²SCAN+rVV10 against rev-vdW-DF2": {"on_each_member's_sign": {"agree": 3, "disagree": 0}, "on_each_pair's_order": {"agree": 2, "disagree": 0, "too_close_to_tell": 1}, "mean_difference": 0.177, "mean_absolute_difference_as_percent_of_the_mean_size": 16.2, "mean_absolute_difference_in_changes_between_members_as_percent_of_their_mean_size": 41.9}}}, {"quantity": "the barrier from the shallow state to the deep state, in eV", "methods_and_checks": ["Plane-wave PAW DFT in VASP 6.6.1, with its usual datasets at 450 eV. rev-vdW-DF2 made the structures, from the proposals of the learned potential PET-MAD. RPBE, BEEF-vdW and r²SCAN+rVV10 are single points on those, with all lengths scaled to each one's own lattice. The face is an ideal one, in a small cell with no other defect, and energies are electronic unless they say otherwise. The shallow zone is the first 2 to 3 Å under the face, and the deep one the next as many. The values are for one atom going under, while any others stay on the face. Our check against measurements, mostly quoted ones, had only lone atoms in pure metals, with no halogen and only two on a lattice site. It added the interstitials' zero-point energies. For the deepest H's energy against the enthalpy of solution in the bulk, in 14 cases (H), rev-vdW-DF2 was off by a mean 0.11 eV (24% of their mean size), and by 21% in the changes between them, which met our mark. The first figure is 42% in RPBE, 52% in BEEF-vdW and 23% in r²SCAN+rVV10. For the face's state against the deepest, beside the enthalpy of segregation, in 15 cases (C, S, Si and H), rev-vdW-DF2 was off by a mean 0.29 eV (23% of their mean size), and by 56% in the changes between them, which missed our mark. The first figure is 25% in RPBE, 25% in BEEF-vdW and 30% in r²SCAN+rVV10. Those on a lattice site were off by 0.70 eV (50%) and 0.75 eV (79%), against measurements that we had marked beforehand as weak. For the barriers against measured ones, most of which are of diffusion in the bulk and were set beside the inner hop's, in 15 cases (C, H, N and O), rev-vdW-DF2 was off by a mean 0.24 eV (18% of their mean size), and by 34% in the changes between them, which missed our mark. The first figure is 17% in RPBE, 19% in BEEF-vdW and 19% in r²SCAN+rVV10."], "members": [{"member": "1.4 on each nm²", "rev-vdW-DF2": 1.13, "RPBE": 1.09, "BEEF-vdW": 1.09, "r²SCAN+rVV10": 1.28}, {"member": "9.6 on each nm²", "note": "The layer has rebuilt the face, with one of the film's atoms 1.5 Å off its clean site. The film's sites are counted from that form, and other such forms may be lower. The shallow state has one of the film's atoms 1.3 Å off its site, so its energy includes that rearrangement. The deep state has a whole plane of the film shifted sideways by 0.4 Å, so its energy may depend on the slab's size. The top before the shallow state has a whole plane of the film shifted sideways by 0.4 Å, so its energy may depend on the slab's size. The top before the deep state has a whole plane of the film shifted sideways by 0.6 Å, so its energy may depend on the slab's size. The top before the deep state has a minimum on its inner side that lies 0.20 eV under that side's state, so the barrier from there is that much higher.", "rev-vdW-DF2": 1.22, "RPBE": 1.1, "BEEF-vdW": 1.23, "r²SCAN+rVV10": 1.25}], "agreement": {"margin": 0.05, "all methods": {"on_each_member's_sign": {"agree": 2, "disagree": 0}, "on_each_pair's_order": {"agree": 0, "disagree": 0, "too_close_to_tell": 1}}, "RPBE against rev-vdW-DF2": {"on_each_member's_sign": {"agree": 2, "disagree": 0}, "on_each_pair's_order": {"agree": 0, "disagree": 0, "too_close_to_tell": 1}, "mean_difference": -0.08, "mean_absolute_difference_as_percent_of_the_mean_size": 6.8, "mean_absolute_difference_in_changes_between_members_as_percent_of_their_mean_size": 88.9}, "BEEF-vdW against rev-vdW-DF2": {"on_each_member's_sign": {"agree": 2, "disagree": 0}, "on_each_pair's_order": {"agree": 1, "disagree": 0}, "mean_difference": -0.015, "mean_absolute_difference_as_percent_of_the_mean_size": 2.1, "mean_absolute_difference_in_changes_between_members_as_percent_of_their_mean_size": 55.6}, "r²SCAN+rVV10 against rev-vdW-DF2": {"on_each_member's_sign": {"agree": 2, "disagree": 0}, "on_each_pair's_order": {"agree": 0, "disagree": 0, "too_close_to_tell": 1}, "mean_difference": 0.09, "mean_absolute_difference_as_percent_of_the_mean_size": 7.7, "mean_absolute_difference_in_changes_between_members_as_percent_of_their_mean_size": 133.3}}}]}